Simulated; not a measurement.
{"formula": "Y5PTe5", "space_group": "C2/m", "property": "surface energy and work function", "of": {"face": "(0 1 0)", "termination": "Y5PTe5, with Y5PTe5 at 3.03 Å beneath it as cut"}, "method": {"name": "r²SCAN+rVV10 on a slab", "program": "dft", "known_error": "In our r²SCAN tests, work functions were 0.2 eV too low on average and up to 0.7 (37 faces of 16 crystals), and five elements' mean surface energies within 21% of measurement; compounds' are untested."}, "notes": ["The surface stress is rough: in our test on one face of a metal, it went from 0.8 to 1.9 N/m with the mesh and the thickness.", "The cut breaks 7.4 Y–Te (3.04 Å) and 1.8 Y–P (3.03 Å) bonds per nm², for the two new faces together.", "The slab is bare and stoichiometric. A learned potential (PET-OMat) chose its cut and starting positions, from which r²SCAN+rVV10 relaxed it. A reconstruction may have been missed, and no other thickness was tried.", "The values leave out spin–orbit coupling."], "structure": {"cell": {"a": 13.502, "b": 6.052, "c": 8.5, "beta": 108.79}, "sites": [["Y", "2a", 0, 0, 0], ["Y", "4i", 0.3449, 0, 0.1562], ["Y", "4i", 0.3465, 0, 0.6872], ["P", "2b", 0, 0.5, 0], ["Te", "2d", 0, 0.5, 0.5], ["Te", "4i", 0.1627, 0, 0.8221], ["Te", "4i", 0.1714, 0, 0.3367]], "relaxed_in": "r²SCAN+rVV10", "starting_structure": "a calculated one from the Alexandria database", "slab": {"atoms": 44, "thickness_A": 12.1, "surface_cell": {"a": 8.5, "b": 13.44, "gamma": 108.0}}}, "values": {"surface_energy_J_per_m2": 0.53, "work_function_eV": 3.5, "tensile_surface_stress_averaged_over_directions_N_per_m": 1.1, "outer_atoms_move_out_from_slab_middle_A": {"P": -0.2, "Te": {"least": 0.18, "greatest": 0.62}, "Y": -0.21}}, "ground_state": {"method": "r²SCAN+rVV10", "program": "dft", "energy_above_hull_meV_per_atom": 30, "magnetic_order": "none"}, "run_times": {"this_property": ["The learned potential PET-OMat, first guess at the structure, which DFT may not use (11 atoms): 7 s on 4 vCPUs (Intel Xeon).", "The learned potential PET-OMat, screening and relaxations of candidate slabs, 3 runs (at most 112 atoms): from 36 s (1 face) to 3.8 min (15 faces) on 16 vCPUs (AMD EPYC), summing to 5.3 min.", "r²SCAN+rVV10 relaxation in a fixed cell, 4 runs (cell with vacuum): from 67 s (44 atoms, 15 k-points, 4 steps) to 2.1 min (44 atoms, 20 k-points, 5 steps) on 16 vCPUs (Intel Xeon), summing to 6.0 min.", "r²SCAN+rVV10 single point, 8 runs: from 64 s (22 atoms, 81 k-points, cell with vacuum) to 3.0 min (44 atoms, 40 k-points, cell with vacuum) on 16 vCPUs (Intel Xeon), summing to 13 min.", "Together these used 6.6 vCPU-hours.", "These runs were for 4 cuts of its faces together."]}}